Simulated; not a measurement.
{"formula": "Mg2ZnRuO6", "space_group": "R3", "property": "magnetocrystalline anisotropy and orbital moments", "method": {"name": "r²SCAN with spin–orbit coupling, by second variation with a local stand-in for r²SCAN's exchange–correlation kernel in the spins' response", "program": "dft", "known_error": "On 20 ferromagnetic metals in our tests, given their measured structures and orders, it had the measured easy direction for 15 and the anisotropy constant within a factor of two for 10, but another order can reverse its sign."}, "notes": ["These values belong to the calculated collinear order, which may well not be the real one, and another order would have others.", "The finest k-mesh has 3,456 points, with 68 empty bands and a smearing of 0.1 eV.", "An element's sites are numbered as they come in the structure.", "The remaining notes are on the crystal's structure and ground state.", "Without a U, r²SCAN can turn an insulating oxide or halide with moments into a metal.", "r²SCAN can give a metal moments that are too large, or that the real one lacks, and can choose the wrong order."], "caution": "The crystal's structure or ground state is in some doubt; see the notes after the results.", "structure": {"cell": {"a": 5.114, "c": 13.729}, "sites": [["Mg", "3a", 0, 0, 0], ["Mg", "3a", 0, 0, 0.4965], ["Zn", "3a", 0, 0, 0.2171], ["Ru", "3a", 0, 0, 0.6994], ["O", "9b", 0.0004, 0.3633, 0.4333], ["O", "9b", -0.002, 0.7052, 0.6058]], "relaxed_in": "r²SCAN", "starting_structure": "a calculated one from the Alexandria database"}, "values": {"anisotropy_constant_MJ_per_m3": null}, "ground_state": {"method": "r²SCAN", "program": "dft", "energy_above_hull_meV_per_atom": 55, "magnetic_order": "ferromagnetic"}, "notes_on_the_results": {"notes": ["None of the figures below is given as a value, since it is an oxide or a halide that comes out as a metal, which is often false and then spoils the anisotropy.", "Spin–orbit coupling is added to the collinear state by second variation. In r²SCAN the spin moments within atomic spheres are Ru 1.08, O1 0.11 μB. The net spin moment gives μ₀M = 0.22 T.", "The spins come out lying in the plane at right angles to c. Along c they cost 1.41 meV per magnetic atom more, so K = −2.19 MJ/m³, to within about 0.27 from the k-points and their smearing.", "Orbital moments within atomic spheres, in second variation, with the spins along c and then along a, and positive where parallel to the atom's spin: Ru −0.037 and −0.063; O1 0.003 and −0.004 μB.", "The remaining notes are on the crystal's structure and ground state.", "The Ru ions lie on a symmetry axis and, by a rough count from the net moment, may have their d level partly filled. Uniform strains that split it led to no clearly lower state, but no run started from a Jahn–Teller distortion that alternates from ion to ion. So r²SCAN could have missed a gap that needs such a distortion, or an order of the orbitals or charges.", "The ground state leaves out spin–orbit coupling, which is strong on Ru, and can change or remove the moments, and with them the order and any gap."]}, "run_times": {"this_property": ["r²SCAN single point with force-theorem magnetic anisotropy, 2 runs (10 atoms, 432 k-points, spin-polarised): 28 s and 2.2 min (3,456-point k-mesh for the non-self-consistent bands) on 16 vCPUs (AMD EPYC).", "pymatgen, Ewald sums of magnetic dipoles: 1 s on 4 vCPUs (AMD EPYC).", "Together these used 43 vCPU-minutes."]}}